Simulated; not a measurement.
{"formula": "Nd3PbN", "space_group": "Pm-3m", "property": "orbital make-up of the electronic states", "method": {"name": "r²SCAN+rVV10, with Löwdin's projections of the states", "program": "our DFT code", "known_error": "In our tests on 61 crystals, our DFT code and VASP agreed within 0.05 eV on a centre and 1 point on a share nine times in ten, but another choice of orbitals often changes a share by 10 to 60% of itself, and typically moves a centre by 0.1 eV, or by 0.3 for an early metal's d and 0.7 for a metal's p."}, "notes": ["Our DFT code projects the states on free atoms' orbitals, made orthogonal by Löwdin's method, and our own script averages over energy, so counts and shares are approximate.", "A shell's centre is the mean energy of the middle 80% of its filled states, over all its element's atoms, and its marks are the means around their 10% and 90% points. Its count includes its share of the bonds, so a formally empty shell has one too.", "What a shell has below the lowest energy that is counted, as in the 2s bands of N, O and F, is left out, so its count can be short.", "Energies are from the Fermi level, and states are counted down to −12 eV, or −17 for Pb 6s. A shell may have gaps between its marks, so its centre is a mean and needn't be a level. Weight in a distant band can pull a mark far out, and the centre too.", "Densities of states are of both spins, and are converged to about 5%, except beside narrow peaks and in dips. Those at the Fermi level are averaged over about 0.1 eV, so beside a steep edge they take in its tail.", "The rest of the states lies in shells that aren't named, such as most elements' outer s, or in no orbital, as between the atoms. Most metals' empty p shells aren't projected on, so their neighbours' counts and shares take in part of that weight.", "The d shell of Nd is wide enough to take in part of the neighbours' states, so its weight in the filled states and at the Fermi level can be too high.", "These states are calculated without spin–orbit coupling, which would split Pb 6p.", "The remaining notes are on the crystal's structure and ground state.", "Nd is calculated as trivalent, with its 4f electrons held in the core, so their moment and levels are left out. Its PAW file is pslibrary's, regenerated with an added f projector that was set by agreement with VASP.", "The ground state's values with spin–orbit coupling are our DFT code's without it, plus the changes that VASP finds in r²SCAN, since our DFT code can't add it with our PAW files that hold 4f electrons in the core."], "values": {"filled_shells": {"Nd 5d": {"electrons_per_atom": 2.0, "centre_eV": -2.23, "lower_mark_eV": -5.1, "upper_mark_eV": -0.3}, "Pb 6s": {"electrons_per_atom": 1.5, "centre_eV": -9.06, "lower_mark_eV": -9.3, "upper_mark_eV": -8.7}, "Pb 6p": {"electrons_per_atom": 3.0, "centre_eV": -2.37, "lower_mark_eV": -3.3, "upper_mark_eV": -1.8}, "N 2p": {"electrons_per_atom": 4.0, "centre_eV": -3.49, "lower_mark_eV": -4.6, "upper_mark_eV": -2.4}}, "states_at_the_fermi_level_per_eV_per_atom": 0.58, "mean_states_per_eV_per_atom_in_ranges_from_the_fermi_level": {"−1.5 to 0 eV": 0.27, "−0.3 to 0 eV": 0.5, "0 to 0.3 eV": 0.61, "0 to 1.5 eV": 0.93}, "shares_at_the_fermi_level_percent": {"Nd 5d": 86, "Pb 6p": 6, "N 2p": 3, "Pb 6s": 1, "the rest": 5}, "states_at_the_fermi_level_per_eV_per_atom_of_its_element": {"Nd 5d": 0.83, "Pb 6s": 0.023, "Pb 6p": 0.17, "N 2p": 0.076}}, "structure": {"cell": {"a": 5}, "sites": [["Nd", "3c", 0, 0.5, 0.5], ["Pb", "1a", 0, 0, 0], ["N", "1b", 0.5, 0.5, 0.5]], "relaxed_in": "r²SCAN+rVV10", "starting_structure": "a calculated one from the Materials Project"}, "ground_state": {"method": "r²SCAN+rVV10", "program": "our DFT code", "energy_above_hull_meV_per_atom": 0, "magnetic_order_without_4f_moments": "none"}, "notes_on_the_results": {"notes": ["Within 1.5 eV of the Fermi level the density of states, per eV and atom and averaged over about 0.1 eV, is highest (1.80) at +1.00 eV. It stays above half of that from +0.63 to +1.23 eV. Within 1.5 eV of the Fermi level it is lowest (0.034) at −1.35 eV."]}, "run_times": {"this_property": ["Our DFT code, r²SCAN+rVV10 single point with density of states (5 atoms, 7×7×7 k-mesh, 13×13×13 k-mesh for the density of states): 16 s on 4 vCPUs (AMD EPYC)."]}}